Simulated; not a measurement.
{"material": "amorphous Ta₅₃La₄₇ oxide", "family": "amorphous high-κ oxides", "design": {"base": "Ta", "second": "La", "second_percent": 47, "third": null, "third_percent": 0, "fourth": null, "fourth_percent": 0, "nitrogen": 0}, "nominal_atomic_percent": {"La": 15.51, "O": 67.0, "Ta": 17.49}, "method": "One cell of this glass, which learned potentials quenched from the melt and DFT then relaxed. One cell's values scatter about the glass's. Springs kept the hot anions from pairing. So fast a quench leaves more disorder than a real glass has, and the composition may really crystallise or unmix. VASP then calculated the cells in r²SCAN+rVV10 at one k-point, without spin. A cell counts as relaxed if no force is over 0.15 eV/Å. A learned potential proposes how the ions follow a strain or a field, and directions in which it slides are pinned. That can leave one cell's modulus a fifth too high. The moduli are Voigt's averages, an upper bound. Neighbours are counted within 1.32 times the cation's usual distance to its three nearest anions, and their means are over the cations. The mean bond length averages each kind of bond's median. The formation energy is from the elements' crystals and molecules, whose runs had their own cutoff and k-meshes, with no correction. The electrons' responses are plain r²SCAN's. The spectrum is of independent electrons on a finer mesh, with the empty bands raised by HSE06's shift. Tauc's line is fitted where α is 30,000 to 200,000 per cm, and no gap is given where it ends well below the cells' lowest transitions. The index is at 633 nm, from ε∞ in a finite field, with that spectrum's dispersion.", "check_against_measurements": {"summary": "Against measurements on dense films and bulk glasses of oxides and oxynitrides, this method's mean error, and its root-mean-square error in a change, were: density 1% low and 5% (45 cases); Young's modulus 18% low and 21% (29 cases); index 1% high and 3% (34 cases); dielectric constant κ 3% low and 37% (76 cases); Tauc gap 13% low and 23% (31 cases, and 1 with no value). Over amorphous materials of all sorts, they were 1% high and 2% for 50 bond lengths, and 1% high and 13% for 53 coordination numbers. No formation energy or thermal conductivity was compared.", "properties": {"density": {"bar": "met", "least_change_taken_as_resolved": "12%"}, "Young's modulus": {"bar": "missed, with an error in a change of 21% (23% among films), against a bar of 11% and 64% for predicting no change", "least_change_taken_as_resolved": "26%"}, "refractive index": {"bar": "missed, with an error in a change of 4.1% among films, against a bar of 3.5% and 19% for predicting no change", "least_change_taken_as_resolved": "7%"}, "dielectric constant κ": {"bar": "missed, with an error in a change of 37% (45% among films), against a bar of 15% and 90% for predicting no change", "least_change_taken_as_resolved": "57%"}, "Tauc gap": {"bar": "missed, with an error in a change of 23%, against a bar of 9% and 39% for predicting no change", "least_change_taken_as_resolved": "26%"}, "mean bond length": {"bar": "missed, with an error in a change of 2.7% among films, against a bar of 2% and 22% for predicting no change", "least_change_taken_as_resolved": "4%"}, "mean coordination number": {"bar": "missed, with an error in a change of 13% (15% among films), against a bar of 10% and 69% for predicting no change", "least_change_taken_as_resolved": "17%"}}}, "known_limit": "In the comparison with measurements, five of nine films with much La or Zr had a calculated κ of 1.6 to 1.8 times the measured one, though two of LaLuO₃ had a third too little. So a rise in κ that comes from adding either may not be real.", "atoms_in_the_cell": {"La": 16, "O": 69, "Ta": 18}, "density_g_per_cm3": 7.535, "youngs_modulus_gpa": 93.554, "mean_coordination": 6.853, "mean_bond_length_angstrom": 2.271, "formation_energy_ev_per_atom": -3.437, "static_dielectric_constant": 20.647, "refractive_index": 2.093, "tauc_gap_ev": 5.011, "bulk_modulus_gpa": 73.853, "shear_modulus_gpa": 36.293, "electronic_dielectric_constant": 4.231, "hse06_gap_between_levels_at_gamma_ev": 4.808, "failures": [], "structure_from_the_learned_potential": {"cubic_cell_side_angstrom": 11.481, "positions_angstrom": {"La": [[3.395, 10.851, 11.083], [5.49, 9.904, 4.054], [11.172, 4.763, 10.589], [6.393, 2.017, 6.327], [6.001, 10.307, 8.541], [10.32, 0.724, 10.641], [3.855, 5.953, 3.89], [10.54, 6.258, 3.536], [4.04, 6.618, 9.647], [9.378, 0.287, 3.74], [7.28, 2.608, 10.321], [7.343, 6.146, 1.126], [1.569, 9.627, 3.525], [3.842, 4.092, 0.584], [2.131, 3.622, 6.328], [10.736, 8.714, 9.057]], "O": [[8.133, 0.727, 0.116], [7.814, 9.948, 10.065], [3.596, 10.802, 8.704], [8.879, 7.332, 9.275], [11.002, 10.395, 2.723], [10.423, 11.356, 5.72], [5.746, 1.701, 8.636], [5.166, 4.15, 9.935], [8.022, 2.05, 2.893], [6.474, 8.769, 6.365], [3.872, 8.079, 7.76], [6.862, 8.399, 0.545], [1.49, 3.287, 0.194], [4.593, 2.287, 2.035], [7.635, 5.14, 10.353], [2.361, 4.823, 2.245], [3.026, 6.024, 6.344], [10.522, 11.101, 8.655], [4.13, 8.187, 5.21], [5.743, 5.937, 5.483], [9.497, 4.596, 5.48], [2.685, 1.308, 5.54], [9.094, 1.879, 8.462], [6.051, 6.596, 8.288], [10.998, 4.587, 1.577], [0.609, 4.234, 4.13], [9.664, 4.764, 8.509], [8.49, 10.233, 1.792], [2.937, 8.747, 1.345], [7.913, 9.878, 4.515], [11.381, 3.06, 6.848], [1.634, 9.008, 10.4], [2.539, 3.978, 9.143], [2.159, 9.927, 6.269], [10.239, 8.25, 4.781], [5.432, 10.196, 1.51], [4.996, 6.425, 0.387], [11.457, 2.62, 9.564], [2.545, 1.639, 8.139], [1.289, 0.518, 10.725], [8.204, 6.751, 6.729], [7.534, 4.271, 7.197], [4.522, 8.765, 10.575], [11.277, 7.083, 10.896], [9.179, 9.452, 7.135], [3.576, 3.461, 4.373], [2.316, 6.218, 11.244], [8.089, 6.788, 4.283], [10.646, 2.15, 2.429], [5.496, 4.753, 2.536], [9.484, 3.14, 11.384], [9.329, 7.438, 1.765], [8.861, 1.887, 5.99], [3.664, 1.97, 10.584], [0.392, 8.097, 1.945], [10.485, 9.764, 11.333], [5.564, 1.439, 4.112], [1.948, 1.912, 2.706], [7.083, 3.366, 1.087], [6.825, 3.729, 4.594], [8.715, 4.784, 2.656], [7.476, 11.465, 7.174], [3.46, 11.13, 3.532], [5.181, 7.747, 2.822], [4.796, 11.272, 6.389], [5.73, 11.375, 10.698], [1.555, 7.593, 4.663], [0.914, 7.604, 7.646], [4.44, 3.424, 7.046]], "Ta": [[2.254, 7.809, 6.429], [1.722, 2.213, 10.044], [7.137, 10.519, 0.191], [3.536, 1.618, 3.764], [9.628, 3.339, 7.107], [9.365, 0.136, 7.218], [1.383, 7.77, 0.235], [9.193, 3.204, 1.787], [3.072, 11.432, 7.013], [7.715, 5.281, 5.378], [10.06, 9.174, 1.544], [5.297, 7.382, 6.61], [6.214, 2.999, 2.852], [4.952, 8.318, 0.992], [0.949, 3.567, 2.456], [7.985, 5.899, 8.652], [8.616, 8.488, 5.602], [4.273, 2.921, 8.828]]}}, "structure_relaxed_by_dft": {"cubic_cell_side_angstrom": 11.321, "positions_angstrom": {"La": [[3.26, 10.751, 11.057], [5.432, 9.764, 3.944], [11.004, 4.834, 10.449], [6.349, 1.916, 6.248], [5.845, 10.116, 8.41], [10.072, 0.742, 10.515], [3.791, 5.909, 3.754], [10.522, 6.21, 3.573], [3.881, 6.409, 9.399], [9.314, 0.339, 3.702], [7.257, 2.772, 10.124], [7.198, 6.128, 1.296], [1.374, 9.479, 3.708], [3.781, 4.005, 0.585], [2.117, 3.56, 6.203], [10.68, 8.662, 8.951]], "O": [[7.885, 0.849, 0.183], [7.779, 10.01, 9.863], [3.406, 10.659, 8.643], [8.796, 7.343, 9.086], [10.887, 10.345, 2.587], [10.45, 11.181, 5.637], [5.731, 1.621, 8.585], [5.114, 4.085, 9.746], [7.914, 2.007, 2.849], [6.425, 8.639, 6.177], [3.876, 8.065, 7.63], [6.759, 8.323, 0.378], [1.382, 3.287, 0.203], [4.573, 2.133, 1.927], [7.569, 5.188, 10.213], [2.274, 4.831, 2.174], [3.241, 5.937, 6.387], [10.489, 11.011, 8.524], [4.038, 8.071, 5.058], [5.758, 5.857, 5.276], [9.502, 4.576, 5.447], [2.501, 1.21, 5.404], [8.902, 1.859, 8.35], [5.991, 6.53, 8.142], [10.737, 4.596, 1.644], [0.662, 4.097, 4.102], [9.594, 4.743, 8.387], [8.337, 10.105, 1.773], [2.914, 8.446, 1.469], [7.839, 9.849, 4.444], [11.287, 2.914, 6.758], [1.572, 8.971, 10.378], [2.524, 3.957, 9.015], [1.987, 9.668, 6.25], [10.209, 8.308, 4.63], [5.298, 10.047, 1.491], [4.867, 6.271, 0.321], [11.215, 2.662, 9.391], [2.441, 1.625, 8.011], [1.168, 0.57, 10.634], [8.173, 6.661, 6.561], [7.485, 4.222, 7.027], [4.321, 8.575, 10.398], [11.031, 7.092, 10.869], [9.15, 9.322, 7.033], [3.551, 3.344, 4.254], [2.162, 6.078, 11.007], [8.045, 6.825, 4.187], [10.522, 2.136, 2.356], [5.366, 4.64, 2.49], [9.384, 3.181, 11.253], [9.182, 7.322, 1.763], [8.807, 1.827, 5.866], [3.565, 1.911, 10.453], [0.37, 7.969, 2.018], [10.283, 9.696, 11.148], [5.456, 1.268, 4.041], [1.95, 1.848, 2.523], [7.07, 3.459, 1.113], [6.69, 3.592, 4.556], [8.518, 4.705, 2.972], [7.396, 11.239, 7.032], [3.306, 10.864, 3.452], [5.347, 7.519, 2.698], [4.637, 11.088, 6.332], [5.522, 11.11, 10.522], [1.488, 7.256, 4.704], [1.005, 7.26, 7.725], [4.394, 3.221, 6.915]], "Ta": [[2.24, 7.633, 6.425], [1.61, 2.224, 9.875], [7.009, 10.432, 0.174], [3.457, 1.499, 3.687], [9.546, 3.298, 7.014], [9.294, 0.1, 7.088], [1.381, 7.662, 0.321], [9.064, 3.264, 1.814], [2.907, 11.241, 6.944], [7.693, 5.174, 5.147], [9.906, 9.052, 1.508], [5.246, 7.239, 6.452], [6.116, 2.896, 2.816], [4.867, 8.163, 0.899], [0.915, 3.48, 2.381], [7.921, 5.895, 8.483], [8.535, 8.412, 5.465], [4.228, 2.78, 8.721]]}}, "run_times": ["melt and quench on the learned potential PET-MAD-S 1.6 (with VASP's single points, to correct its pressure), 6 runs (97 to 103 atoms): 5,415 to 10,249 s each on 4 vCPUs (AMD EPYC, Intel Xeon).", "r²SCAN+rVV10 relaxation in VASP, 6 runs (97 to 103 atoms): 1,253 to 5,724 s each on 16 vCPUs (AMD EPYC, Intel Xeon).", "r²SCAN response to a field in VASP, 4 runs (97 to 103 atoms): 2,781 to 4,690 s each on 16 vCPUs (AMD EPYC).", "r²SCAN+rVV10 force constants in VASP, 4 runs (97 to 103 atoms): 1,028 to 1,327 s each on 16 vCPUs (AMD EPYC).", "r²SCAN+rVV10 elastic constants in VASP, 6 runs (97 to 103 atoms): 1,438 to 5,231 s each on 16 vCPUs (AMD EPYC, Intel Xeon).", "HSE06 levels in VASP, 4 runs (97 to 103 atoms): 390 to 708 s each on 16 vCPUs (AMD EPYC, Intel Xeon).", "r²SCAN optical spectrum in VASP, 4 runs (97 to 103 atoms): 1,143 to 1,573 s each on 16 vCPUs (AMD EPYC).", "r²SCAN response to a field in VASP (again, by damped steps, as the Born charges had missed their sum rule) (103 atoms): 4,617 s on 16 vCPUs (AMD EPYC)."]}